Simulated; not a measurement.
{"formula": "TbCu3Fe4O12", "space_group": "Im-3", "property": "phonon spectrum", "method": {"name": "harmonic phonons by finite displacements in r²SCAN+U", "program": "Our DFT code for the forces and phonopy 4.13 for the interpolation, with our own scripts for the force constants and sums", "known_error": "In our tests of r²SCAN on magnetic insulators, mostly with a U, the highest optical frequency at Γ, without any longitudinal shift, was typically 1% from the measured one and at worst 35% (17 crystals), and the entropy, which lacks the spins' part, up to 22% too low (4)."}, "notes": ["The force constants are from frozen waves at 3 distinct wavevectors, on a superlattice that is at least 12 Å across.", "The LO–TO splitting is from Born charges and ε∞ found by perturbation theory in our DFT code with PBEsol+U, on the crystal as relaxed in PBEsol+U, with a U of 3.5 eV on Fe, so the longitudinal modes and the highest frequency are less sure than the rest.", "The optical frequencies at Γ are without the shift of the longitudinal modes.", "The sums over the modes are given whether or not the crystal survives to each temperature, and leave out anharmonicity, thermal expansion and the spins' part.", "The sums also lack the part of the 4f electrons that are held in the core.", "An instability between the calculated wavevectors could be missed, as could a weak one to a uniform strain.", "The Debye temperature is that of a Debye spectrum with the same mean frequency, and can lie far from the usual one, which rests on the sound waves.", "The dispersion's lines are in the reciprocal axes of the conventional cell, and run from Γ up to the wave that doubles the primitive cell. A point with * is interpolated, which is least sure for the lowest branches, and can make a real mode imaginary. At ζ = 0 the longitudinal modes have their shift for that direction.", "Our tests of these vibrations against measurement had no crystal with a partly filled 4f shell in the core.", "The remaining notes are on the crystal's structure and ground state.", "The measured crystal that matches it was made under high pressure, and may be only metastable at normal pressure.", "Tb is calculated as trivalent, with its 4f electrons held in the core, so their moment and levels are left out. Its PAW file is pslibrary's, regenerated with an added f projector that was set by agreement with VASP.", "r²SCAN binds monovalent Cu in oxides too weakly against divalent Cu and the metal, by about 0.1 eV for each Cu atom in our test against measurement. So it makes Cu₂O unstable against CuO and Cu, though the real one is stable. Tb's filled 4f level can really lie above the anions' bands, and narrow the gap greatly.", "In our tests on oxides, the gap in r²SCAN with a U missed measured ones by 0.5 eV on average, and was about as often too wide as too narrow.", "r²SCAN+U can choose the wrong magnetic order, or give one to a crystal that really has none."], "values": {"has_imaginary_modes": false, "highest_frequency_cm-1": 642, "optical_frequencies_at_gamma_cm-1": [69, 69, 69, 152, 152, 152, 163, 163, 174, 174, 174, 208, 232, 232, 232, 233, 233, 233, 278, 278, 278, 310, 310, 310, 335, 335, 335, 342, 342, 418, 418, 418, 440, 440, 440, 459, 483, 483, 483, 494, 497, 497, 497, 517, 517, 568, 589, 589, 589, 594, 594, 594, 603, 603, 608, 608, 608], "highest_longitudinal_frequency_at_gamma_cm-1": 609, "frequencies_at_zone_boundary_cm-1": {"N": [64, 80, 103, 117, 118, 133, 140, 152, 165, 168, 178, 181, 201, 203, 205, 214, 217, 237, 238, 243, 245, 259, 264, 274, 275, 300, 306, 329, 332, 333, 354, 375, 395, 402, 411, 444, 449, 466, 468, 473, 478, 484, 487, 491, 515, 524, 527, 548, 549, 551, 569, 584, 591, 597, 609, 610, 624, 627, 634, 642], "H": [103, 103, 103, 137, 137, 137, 162, 162, 162, 182, 182, 182, 186, 186, 186, 198, 198, 198, 232, 232, 232, 291, 291, 293, 293, 293, 309, 309, 309, 312, 391, 391, 412, 412, 412, 454, 454, 454, 460, 460, 462, 491, 491, 491, 500, 500, 500, 557, 557, 557, 581, 601, 601, 601, 602, 602, 607, 638, 638, 638]}, "dispersion_cm-1": {"(ζ, 0, 0)": {"ζ = 0": [0, 0, 0, 69, 69, 78, 151, 151, 153, 163, 163, 174, 174, 174, 208, 232, 232, 232, 233, 233, 238, 278, 278, 301, 310, 310, 310, 335, 335, 339, 342, 342, 418, 418, 423, 440, 440, 440, 459, 483, 483, 483, 494, 497, 497, 517, 517, 567, 568, 589, 589, 594, 594, 594, 596, 603, 603, 608, 608, 609], "ζ = 1/2*": [78, 79, 90, 95, 101, 153, 154, 155, 157, 167, 169, 173, 181, 182, 199, 211, 223, 223, 233, 248, 256, 260, 262, 284, 295, 302, 314, 325, 328, 328, 367, 375, 405, 406, 409, 448, 453, 457, 458, 460, 476, 492, 498, 498, 499, 512, 537, 537, 542, 565, 578, 596, 599, 599, 603, 603, 610, 626, 629, 640], "ζ = 1": [103, 103, 103, 137, 137, 137, 162, 162, 162, 182, 182, 182, 186, 186, 186, 198, 198, 198, 232, 232, 232, 291, 291, 293, 293, 293, 309, 309, 309, 312, 391, 391, 412, 412, 412, 454, 454, 454, 460, 460, 462, 491, 491, 491, 500, 500, 500, 557, 557, 557, 581, 601, 601, 601, 602, 602, 607, 638, 638, 638]}, "(ζ, ζ, 0)": {"ζ = 0": [0, 0, 0, 69, 69, 78, 151, 151, 153, 163, 163, 174, 174, 174, 208, 232, 232, 232, 233, 233, 238, 278, 278, 301, 310, 310, 310, 335, 335, 339, 342, 342, 418, 418, 423, 440, 440, 440, 459, 483, 483, 483, 494, 497, 497, 517, 517, 567, 568, 589, 589, 594, 594, 594, 596, 603, 603, 608, 608, 609], "ζ = 1/4*": [52, 61, 81, 86, 87, 123, 152, 152, 160, 161, 171, 173, 178, 187, 202, 213, 213, 235, 237, 243, 247, 274, 277, 294, 296, 303, 311, 328, 332, 333, 348, 356, 409, 411, 416, 443, 451, 454, 460, 471, 477, 490, 491, 498, 501, 520, 527, 547, 559, 570, 578, 585, 596, 598, 605, 607, 613, 615, 625, 630], "ζ = 1/2": [64, 80, 103, 117, 118, 133, 140, 152, 165, 168, 178, 181, 201, 203, 205, 214, 217, 237, 238, 243, 245, 259, 264, 274, 275, 300, 306, 329, 332, 333, 354, 375, 395, 402, 411, 444, 449, 466, 468, 473, 478, 484, 487, 491, 515, 524, 527, 548, 549, 551, 569, 584, 591, 597, 609, 610, 624, 627, 634, 642]}, "(ζ, ζ, ζ)": {"ζ = 0": [0, 0, 0, 69, 69, 78, 151, 151, 153, 163, 163, 174, 174, 174, 208, 232, 232, 232, 233, 233, 238, 278, 278, 301, 310, 310, 310, 335, 335, 339, 342, 342, 418, 418, 423, 440, 440, 440, 459, 483, 483, 483, 494, 497, 497, 517, 517, 567, 568, 589, 589, 594, 594, 594, 596, 603, 603, 608, 608, 609], "ζ = 1/2*": [82, 82, 82, 134, 134, 146, 146, 146, 167, 167, 167, 193, 193, 193, 211, 241, 241, 241, 244, 244, 244, 252, 252, 265, 286, 286, 286, 331, 331, 331, 371, 371, 371, 398, 398, 444, 460, 460, 472, 472, 472, 497, 497, 497, 518, 518, 518, 536, 559, 559, 559, 593, 593, 600, 600, 600, 630, 638, 638, 638], "ζ = 1": [103, 103, 103, 137, 137, 137, 162, 162, 162, 182, 182, 182, 186, 186, 186, 198, 198, 198, 232, 232, 232, 291, 291, 293, 293, 293, 309, 309, 309, 312, 391, 391, 412, 412, 412, 454, 454, 454, 460, 460, 462, 491, 491, 491, 500, 500, 500, 557, 557, 557, 581, 601, 601, 601, 602, 602, 607, 638, 638, 638]}}, "density_of_states": {"bin_width_cm-1": 40, "percent_of_modes": [0, 2, 5, 7, 10, 8, 7, 6, 6, 3, 4, 10, 8, 7, 7, 10, 1]}, "mean_frequency_cm-1": 362, "mean_frequency_by_element_cm-1": {"Tb": 97, "Cu": 270, "Fe": 253, "O": 443}, "debye_temperature_of_the_mean_frequency_K": 695, "widest_gap_cm-1": 17, "branch_groups": [{"branches": 35, "range_cm-1": [0, 423], "kinetic_energy_percent": {"O": 38, "Fe": 32, "Cu": 22}}, {"branches": 25, "range_cm-1": [440, 642], "kinetic_energy_percent": {"O": 91}}], "zero_point_energy_meV_per_atom": 67.3, "vibrational_free_energy_meV_per_atom": {"50 K": 67, "100 K": 66, "200 K": 58, "298 K": 43, "600 K": -39, "1000 K": -203}, "vibrational_entropy_J_per_K_mol_atoms": {"50 K": 0.9, "100 K": 3.9, "200 K": 11.3, "298 K": 18.1, "600 K": 33.1, "1000 K": 45.2}, "isochoric_heat_capacity_J_per_K_mol_atoms": {"50 K": 2.2, "100 K": 7.0, "200 K": 14.8, "298 K": 19.0, "600 K": 23.2, "1000 K": 24.3}, "isochoric_specific_heat_at_298_K_J_per_g_K": 0.497, "mean_on_site_force_constant_N_per_m": {"Tb": 116, "Cu": 359, "Fe": 243, "O": 206}, "rms_displacement_along_one_axis_at_298_K_Å": {"Tb": 0.082, "Cu": 0.06, "Fe": 0.062, "O": 0.073}, "rms_displacement_along_one_axis_at_0_K_Å": {"Tb": 0.035, "Cu": 0.036, "Fe": 0.038, "O": 0.054}}, "structure": {"cell": {"a": 7.367}, "sites": [["Tb", "2a", 0, 0, 0], ["Cu", "6b", 0, 0.5, 0.5], ["Fe", "8c", 0.25, 0.25, 0.25], ["O", "24g", 0, 0.1649, 0.3086]], "relaxed_in": "r²SCAN+U (U = 2.5 eV on Fe)", "starting_structure": "a measured one from the Crystallography Open Database"}, "ground_state": {"method": "r²SCAN+U", "program": "our DFT code", "energy_above_hull_meV_per_atom": 19, "magnetic_order_without_4f_moments": "antiferromagnetic"}, "notes_on_the_results": {"notes": ["The zone's boundary is listed only where a wave doubles the cell. The softest mode there has 87% of its kinetic energy on Tb, and moves the atoms mostly across the wavevector. Tb moves furthest.", "The forces are those of its calculated antiferromagnetic order at 0 K."]}, "run_times": {"this_property": ["Our DFT code, r²SCAN+U single point, 30 runs (spin-polarised): from 20 s (40 atoms, 108 k-points) to 6.3 min (80 atoms, 54 k-points) on 16 vCPUs (AMD EPYC), summing to 1.9 h.", "Our DFT code, PBEsol+U single point (40 atoms, 3×3×3 k-mesh, spin-polarised): 20 s on 4 vCPUs (AMD EPYC).", "Our DFT code, PBEsol+U single point, 2 runs (40 atoms, spin-polarised): 19 s (5×5×5 k-mesh) and 21 s (128 k-points) on 16 vCPUs (AMD EPYC).", "Our DFT code, PBEsol+U relaxation (40 atoms, 54 k-points, spin-polarised, 6 steps): 73 s on 16 vCPUs (AMD EPYC).", "Our DFT code, PBEsol+U single point with band energies, 2 runs (40 atoms, 5×5×5 k-mesh, spin-polarised): 19 s (bands at 9 k-points) and 33 s (bands at 37 k-points) on 16 vCPUs (AMD EPYC).", "Our DFT code, PBEsol+U DFPT permittivity and Born charges with their ground state (40 atoms, 5×5×5 k-mesh, 8×8×8 k-mesh for the field's response in a reduced basis, spin-polarised): 7.8 min on 32 vCPUs (AMD EPYC).", "phonopy, phonon spectrum and thermal properties from given force constants (20 atoms): 4 s on 4 vCPUs (AMD EPYC).", "phonopy, phonon density of states from given force constants (20 atoms): 3 s on 4 vCPUs (AMD EPYC).", "phonopy, phonon dispersion from given force constants (20 atoms): 2 s on 4 vCPUs (AMD EPYC).", "Together these used 35 vCPU-hours."]}}